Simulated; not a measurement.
{"formula": "Mg2HfO4", "space_group": "C2/m", "property": "point defect", "of": {"defect": "Dy on Mg's site"}, "method": {"name": "HSE06 supercell at one k-point, with the atoms held where r²SCAN left them after a search in PBEsol, and corrected for its size, with the 4f electrons of Dy held in the core, as many as Dy³⁺ has", "program": "VASP 6.6.1, with our DFT code for the band gap and the permittivities, and pydefect 0.10.1 for the correction", "known_error": "This sort of defect wasn't checked systematically, but donors' levels deeper than 0.1 eV were 0.3 eV from measured ones on average, and anion vacancies' 0.5 eV; any level at which the 4f shell of Dy gains or loses an electron is missing, and so is any charge that needs one."}, "notes": ["Charges from +1 to −1 were calculated, in a supercell of 63 atoms whose images lie 9.8 Å apart. There, at one mean-value k-point, away from Γ, VASP relaxed eleven defect structures with PBEsol, and then, with r²SCAN, the best at each charge that the defect held. A relaxation stops, often at its first step in the second functional, once it is predicted to gain under 4 meV more in the first or 8 meV in the second, and that gain is counted. One that runs out of steps may have up to 50 meV left. The size correction (after Kumagai and Oba) uses a static permittivity of 5.6 to 19.1 by axis.", "The 4f electrons of Dy are held in the core, so any band edge, level or trapping that they would bring is left out.", "Only the nearest neighbours are listed, so longer bonds may be left out.", "The remaining notes are on the crystal's structure and ground state.", "The gap in r²SCAN is typically 20 to 30% too narrow, by our tests."], "caution": "Some of these results are doubtful; see the notes after them.", "structure": {"cell": {"a": 10.979, "b": 3.302, "c": 5.133, "beta": 106.39}, "sites": [["Mg", "4i", 0.3538, 0, 0.4777], ["Hf", "2a", 0, 0, 0], ["O", "4i", 0.1628, 0, 0.3217], ["O", "4i", 0.4478, 0, 0.2057]], "relaxed_in": "r²SCAN", "starting_structure": "a calculated one from the Alexandria database"}, "values": {"host_band_gap_eV": 5.49, "stable_charges": [1, 0], "further_charges_may_be_stable": true, "transition_levels": [{"charges": "+1/0", "above_valence_band_eV": null, "below_conduction_band_eV": null}]}, "ground_state": {"method": "r²SCAN", "program": "our DFT code", "energy_above_hull_meV_per_atom": 90, "magnetic_order": "none"}, "notes_on_the_results": {"notes": ["VASP then ran HSE06 on two of the defect's structures and on the perfect cell, with the atoms held. Those are the states that were stable in r²SCAN or might become so, and the hybrid hasn't tested any other charge. The valence-band top is the perfect cell's highest level, moved by r²SCAN's step from its k-point to the true top, and the gap of 5.5 eV is HSE06's by our DFT code. These values leave out spin–orbit coupling, which hardly changes the ground state's gap.", "As the Fermi level rises through the gap, the defect's charge goes from +1 to 0. (+1/0) isn't settled: at a charge of 0, the study in r²SCAN, with self-interaction taken out, traps its electron, and the hybrid binds it less than that study does, and by under 0.6 eV if at all, on a structure from that study. It isn't known whether the defect can turn negative.", "Counting from the valence-band top, the study from r²SCAN's energies, in the same gap, has (+1/0) at 4.64 eV. That study's energy at a charge of 0 isn't plain r²SCAN's, whose self-interaction tends to spread a carrier. The trapped electron's energy is taken from its orbital, as calculated in the same structure without that carrier.", "At a charge of +1, it has 5 O at 2.10 to 2.32 Å, where Mg had 5 O at 1.96 to 2.32 Å.", "With self-interaction taken out, the study in r²SCAN traps an electron 0.85 eV from the conduction-band bottom, at a charge of 0. Methods can differ by half an eV or more on such a carrier, even on one structure.", "These further numbers aren't settled. A state at a charge of 0 isn't counted, since a carrier is bound less than in r²SCAN with its self-interaction taken out. If it is counted, then by HSE06's own states, at +1 and 0, (+1/0) lies 0.27 eV below the conduction-band bottom.", "No starting structure put a second electron into the first one's distortion, so a state with two may lie lower than any here, which would deepen its level or add one.", "HSE06 often makes so wide a gap too narrow, by a few tenths of an eV or, in the widest, by over 2 eV, so levels may lie further from one edge or both than is given, and one just inside the true gap may be missed."]}, "run_times": {"this_property": ["Our DFT code, r²SCAN single point (7 atoms, 120 k-points): 6 s on 4 vCPUs (AMD EPYC).", "Our DFT code, HSE06 single point with band energies (7 atoms, 72 k-points, bands at 1 k-point): 24 s on 16 vCPUs (AMD EPYC).", "Our DFT code, r²SCAN single point with band energies (7 atoms, 225 k-points, bands at 4 k-points): 8 s on 4 vCPUs (AMD EPYC).", "Our DFT code, r²SCAN DFPT Γ-point phonons, permittivity and Born charges with their ground state (7 atoms, 120 k-points, further k-points of its own for the field's response): 14 s on 16 vCPUs (AMD EPYC).", "pydefect, finite-size charge corrections, 18 runs: 2 to 4 s each on 4 vCPUs (AMD EPYC), summing to 56 s.", "Its runs, timed or not, include those on the perfect crystal, and the semilocal search for the defect's structures."]}}